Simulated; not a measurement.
{"formula": "MgRhAl4", "space_group": "Pmma", "property": "plasma frequency and Fermi velocity", "method": {"name": "r²SCAN", "program": "The DFT code and BoltzTraP2 26.3.1", "known_error": "In our tests on 28 metals, its plasma frequencies missed the measured ones by 13% in the median and were mostly too high, most of all in the magnets Fe and FeSn, at 1.7 and 2.6 times the measured."}, "notes": ["BoltzTraP2 interpolated the bands from 450 irreducible k-points. The sums over the Fermi surface are at 300 K, without spin–orbit coupling. The plasma frequency is Drude's, unscreened. All electrons are taken to have one mean free path λ, which isn't calculated. Correlations that make electrons heavier are left out."], "structure": {"cell": {"a": 7.987, "b": 3.906, "c": 6.587}, "sites": [["Mg", "2e", 0.25, 0, 0.3987], ["Rh", "2e", 0.25, 0, 0.7987], ["Al", "2a", 0, 0, 0], ["Al", "2f", 0.25, 0.5, 0.0587], ["Al", "4j", 0.0598, 0.5, 0.6921]], "relaxed_in": "r²SCAN", "starting_structure": "a calculated one from the Alexandria database"}, "values": {"plasma_frequency_eV": 4.43, "rms_fermi_velocity_1e5_m_per_s": 7.29, "resistivity_times_mean_free_path_1e-16_ohm_m2": 20.3, "lowest_plasma_frequency_eV": 3.48, "highest_plasma_frequency_eV": 5.72, "resistivity_times_mean_free_path_along_best_axis_1e-16_ohm_m2": 13.1, "resistivity_times_mean_free_path_along_worst_axis_1e-16_ohm_m2": 28.9}, "ground_state": {"method": "r²SCAN", "program": "dft", "energy_above_hull_meV_per_atom": 17, "magnetic_order": "none"}, "notes_on_the_results": {"notes": ["The plasma frequency is 5.72 eV along b, 3.74 along a and 3.48 along c, with a root mean square of 4.43. On their own k-mesh, these sums have 0.24 states per eV and atom at the Fermi level.", "The resistivity times λ is 13.1 × 10⁻¹⁶ Ω m² along b, 27.1 along c and 28.9 along a, with a harmonic mean of 20.3."]}, "run_times": {"this_property": ["r²SCAN single point with band energies, 5 runs (12 atoms, 250 k-points): from 6 s (bands at 75 k-points) to 17 s (bands at 450 k-points) on 16 vCPUs (Intel Xeon), summing to 57 s.", "BoltzTraP2, band interpolation and Boltzmann transport, 3 runs (12 atoms, 7 bands): from 8 s (184 irreducible k-points) to 9 s (450 irreducible k-points) on 4 vCPUs (AMD EPYC), summing to 26 s.", "Together these used 17 vCPU-minutes."]}}